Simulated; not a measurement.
{"formula": "Ba6Se3SCl2", "space_group": "C2/m", "property": "band gap", "method": {"name": "HSE06, without phonons or spin–orbit coupling", "program": "dft", "known_error": "In our tests HSE06 closed several narrow gaps, of up to 0.3 eV, and an optical one of 0.75 eV. A zero can also be false where the real crystal has a lower symmetry."}, "notes": ["The calculation keeps the crystal's symmetry, so it could miss a gap that needs orbitals or charges to order, or atoms to pair."], "values": {"band_gap_eV": 0.0}, "structure": {"cell": {"a": 7.943, "b": 13.771, "c": 7.85, "beta": 109.67}, "sites": [["Ba", "4i", 0.2598, 0, 0.7514], ["Ba", "8j", 0.2457, 0.3378, 0.7506], ["Se", "2a", 0, 0, 0], ["Se", "4g", 0, 0.3309, 0], ["S", "2d", 0, 0.5, 0.5], ["Cl", "4h", 0, 0.1662, 0.5]], "relaxed_in": "r²SCAN+rVV10", "starting_structure": "a calculated one from the Alexandria database"}, "ground_state": {"method": "r²SCAN+rVV10", "program": "dft", "energy_above_hull_meV_per_atom": 9, "band_gap_eV": 0.0, "magnetic_order": "none"}, "run_times": {"this_property": ["HSE06 single point with band energies (12 atoms, 36 k-points, bands at 9 k-points): 33 s on 16 vCPUs (Intel Xeon)."]}}